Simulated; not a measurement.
{"formula": "V4O7", "space_group": "P-1", "property": "surface energy and work function", "of": {"face": "(0 0 1)", "termination": "O, with V at 0.39 Å beneath it as cut"}, "method": {"name": "r²SCAN on a slab", "program": "dft", "known_error": "In our r²SCAN tests on four faces of Fe and Ni, work functions were 0.25 to 1.0 eV too low, and Fe's mean surface energy matched measurement; other magnets' are untested."}, "notes": ["The slab was started in the crystal's magnetic order, and no other was tried at the face.", "The surface stress is rough: in our test on one face of a metal, it went from 0.8 to 1.9 N/m with the mesh and the thickness.", "The moments are sizes, for each element's outermost atoms, however deep those lie. Each is within a sphere whose radius is about 0.4 of its atom's shortest bond, so a change in that bond at the face changes the value by that alone.", "The cut breaks 22.1 V–O (1.92 to 2.08 Å) bonds per nm², for the two new faces together.", "The slab's atoms weren't shaken in DFT, so any distortion that orders the orbitals at the face may have been missed. In our tests with a U on six faces whose ions have a choice of orbitals, shaking lowered two surface energies, by 12 and 23%.", "The slab is bare and stoichiometric. A learned potential (PET-OMat) chose its cut and starting positions, from which r²SCAN relaxed it. A reconstruction may have been missed, and no other thickness was tried.", "The remaining notes are on the crystal's structure and ground state.", "Without a U, r²SCAN can turn an insulating oxide or halide with moments into a metal.", "r²SCAN can give a metal moments that are too large, or that the real one lacks, and can choose the wrong order."], "caution": "Some of these results are doubtful; see the notes after them.", "values": {"surface_energy_J_per_m2": 1.3, "work_function_eV": 5.53, "tensile_surface_stress_averaged_over_directions_N_per_m": -2.2, "outer_atoms_move_out_from_slab_middle_A": {"O": -0.05}, "moment_within_spheres_of_topmost_atoms_μB": {"V": 0.78}, "their_moment_within_spheres_in_the_crystal_μB": {"V": 1.26}}, "structure": {"cell": {"a": 5.543, "b": 6.769, "c": 6.972, "alpha": 64.39, "beta": 70.29, "gamma": 75.18}, "sites": [["V", "2i", 0.191, 0.0973, 0.2554], ["V", "2i", 0.1852, 0.0934, 0.7586], ["V", "2i", 0.2816, 0.6263, 0.5871], ["V", "2i", 0.2856, 0.6232, 0.0848], ["O", "2i", 0.0247, 0.1719, 0.0203], ["O", "2i", 0.083, 0.3872, 0.2572], ["O", "2i", 0.1736, 0.776, 0.2975], ["O", "2i", 0.204, 0.9459, 0.5649], ["O", "2i", 0.3534, 0.3322, 0.5921], ["O", "2i", 0.402, 0.5329, 0.8384], ["O", "2i", 0.4748, 0.8958, 0.8619]], "relaxed_in": "r²SCAN", "starting_structure": "a measured one from the Crystallography Open Database", "slab": {"atoms": 44, "thickness_A": 12.1, "surface_cell": {"a": 5.54, "b": 6.77, "gamma": 75.2}}}, "ground_state": {"method": "r²SCAN", "program": "dft", "energy_above_hull_meV_per_atom": 0, "magnetic_order": "ferromagnetic"}, "notes_on_the_results": {"notes": ["Relaxing forms new V–O bonds of 1.93 Å in place of severed ones.", "It moves V atoms by up to 1.1 Å, so the values are of a face that has rearranged, and may no longer end as it was cut.", "In r²SCAN+U (U = 1 eV on V) the crystal has a gap of 0.28 eV. Here it's relaxed and cut without the U, which our slabs keep only for closed shells, or for magnets with a clear gap. The slab's d or f electrons may still have settled in other orbitals than the crystal's, which isn't checked directly.", "Another cut of this face gives 1.12 J/m².", "The remaining notes are on the crystal's structure and ground state.", "Learned potentials relaxed some other structures of this formula and put them higher, and DFT didn't calculate them, so one may still be lower."]}, "run_times": {"this_property": ["The learned potential PET-OMat, first guess at the structure, which DFT may not use (22 atoms): 14 s on 4 vCPUs (Intel Xeon).", "The learned potential PET-OMat, screening and relaxations of candidate slabs, 6 runs: from 9 s (at most 96 atoms) to 6.4 min (at most 96 atoms, 13 faces) on 16 vCPUs, summing to 16 min.", "r²SCAN relaxation in a fixed cell, 2 runs (44 atoms, 42 k-points, spin-polarised, cell with vacuum): 28 min (9 steps) and 50 min (17 steps) on 16 vCPUs.", "r²SCAN relaxation in a fixed cell, 3 runs (154 atoms, spin-polarised, cell with vacuum): from 99 min (15 k-points, 9 steps) to 3.9 h (12 k-points, 21 steps) on 32 vCPUs (AMD EPYC), summing to 7.5 h.", "r²SCAN single point, 5 runs (spin-polarised): from 7.4 min (22 atoms, 880 k-points) to 12 min (22 atoms, 1,000 k-points) on 16 vCPUs, summing to 46 min.", "r²SCAN single point, 3 runs (154 atoms, spin-polarised, cell with vacuum): from 38 min to 2.1 h (both of those: 25 k-points) on 32 vCPUs, summing to 3.6 h.", "Together these used 393 vCPU-hours.", "These runs were for 5 cuts of its faces together."]}}